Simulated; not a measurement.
{"formula": "CaPdTeO6", "space_group": "P-31c", "property": "relaxed structure and formation energy", "method": {"name": "r²SCAN", "program": "dft", "known_error": "On oxides and halides in our tests, it missed measured formation enthalpies by 0.07 eV per atom and volumes by 1% on average. Its competing phases and elements may have used one too. Put on one zero, their energies agreed within 0.13 meV per atom in nine of ten, but about one magnetic run in fifty ended in another state."}, "notes": ["A learned potential took the relaxation's first steps, and DFT finished it. No distortion of lower symmetry was looked for, except any that an order of spins or orbitals brings, so the crystal may be unstable against one.", "The values with spin–orbit coupling rest on a further run, with no atom moved. All the others leave it out.", "The hull is built from a list of measured and predicted phases of these elements, in the same method. Most of those were relaxed by a learned potential and then loosely by DFT, which in a few left the potential's cell as it was.", "In our tests the cohesive energies of 22 transition metals missed by 0.4 eV per atom on average, and a compound carries its elements' errors in proportion.", "Our list of phases has no other structure of this formula, so none was compared.", "In our tests on compounds of Rh, Ir, Pd, Pt or Au with oxygen or a halogen, the gap in r²SCAN was typically 30 to 50% narrower than HSE06's, which may itself be too wide."], "structure": {"cell": {"a": 5.162, "c": 10.092}, "sites": [["Ca", "2b", 0, 0, 0], ["Pd", "2c", "1/3", "2/3", 0.25], ["Te", "2d", "2/3", "1/3", 0.25], ["O", "12i", 0.0092, 0.3695, 0.6432]], "relaxed_in": "r²SCAN", "before_relaxation": {"source": "a calculated one from the Alexandria database", "space_group": "P-31c", "cell": {"a": 5.236, "c": 10.208}, "sites": [["Ca", "2b", 0, 0, 0], ["Pd", "2c", "1/3", "2/3", 0.25], ["Te", "2d", "2/3", "1/3", 0.25], ["O", "12i", 0.0098, 0.3705, 0.6425]]}}, "values": {"formation_energy_eV_per_atom": -1.519, "energy_above_hull_meV_per_atom": 0, "cohesive_energy_eV_per_atom": 4.35, "band_gap_eV": 2.24, "gap_is_direct": true, "least_direct_gap_eV": 2.24, "density_g_per_cm3": 5.28, "volume_Å3_per_atom": 12.94, "magnetic_order": "none", "formation_energy_with_spin_orbit_eV_per_atom": -1.513, "band_gap_with_spin_orbit_eV": 2.24, "least_direct_gap_with_spin_orbit_eV": 2.24, "dimensions_of_bonding": 3, "is_polar": false, "nearest_neighbours_Å": {"Te–O": 1.94, "Pd–O": 2.0, "Ca–O": 2.37}, "neighbours": {"Ca": "6 O at 2.37 Å [CaO₆ octahedron, angles 87 to 93°]", "Pd": "6 O at 2.00 Å [PdO₆ octahedron, angles 80 to 94°]", "Te": "6 O at 1.94 Å [TeO₆ octahedron, angles 83 to 93°]", "O": "1 Te at 1.94 Å, 1 Pd at 2.00 Å (Te–O–Pd 98°) and 1 Ca at 2.37 Å"}, "shortest_distances_of_other_pairs_Å": {"Ca–Pd": 3.9}, "lowest_mixture_of_other_formulas": [{"formula": "CaTeO4", "space_group": "Pbcn", "share_of_atoms": 0.667, "formation_energy_eV_per_atom": -1.963, "structure_is_from": "the Materials Project"}, {"formula": "PdO2", "space_group": "Pnnm", "share_of_atoms": 0.333, "formation_energy_eV_per_atom": -0.449, "structure_is_by_analogy": true}], "energy_above_that_mixture_meV_per_atom": -61}, "notes_on_the_results": {"notes": ["Through its 6 O, Ca shares corners with 6 Pd and 6 Te. Through its 6 O, Pd shares edges with 3 Te, and corners with 6 Ca. Through its 6 O, Te shares edges with 3 Pd, and corners with 6 Ca.", "The formation energy is relative to fcc Ca, fcc Pd (ferromagnetic in r²SCAN, unlike the real metal; the moments lower that metal by about 10 meV per Pd atom), trigonal Te and O₂ molecules.", "The relaxed crystal is itself among the listed phases, one from Alexandria.", "No moments survive from a start with parallel spins.", "The band gap is direct, at a point near k = (0.62, −0.25, 0.33). The valence bands are as high at a point near k = (0.54, −0.27, 0.41), to within 0.01 eV. The conduction bands are as low at a point near k = (0.62, −0.25, 0.17), to within 0.01 eV. Here k is in the reciprocal axes of the conventional cell."]}, "run_times": {"relaxation_and_ground_state": ["The learned potential PET-MAD, first guess at the structure, which DFT may not use (18 atoms): 15 s on 4 vCPUs (AMD EPYC).", "r²SCAN single point, 3 runs (18 atoms): from 9 s (32 k-points) to 15 s (48 k-points, spin-polarised) on 4 vCPUs (AMD EPYC), summing to 35 s.", "r²SCAN relaxation (18 atoms, 48 k-points, 6 steps): 14 s on 4 vCPUs (AMD EPYC).", "r²SCAN single point with band energies, 3 runs (18 atoms, 48 k-points): from 10 s (bands at 12 k-points) to 14 s (bands at 37 k-points) on 4 vCPUs (AMD EPYC), summing to 36 s.", "r²SCAN+SOC single point with band energies (18 atoms, 32 k-points, bands at 11 k-points): 11 s on 16 vCPUs (AMD EPYC).", "Together these used 9.6 vCPU-minutes."]}}